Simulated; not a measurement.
{"formula": "Cu3In3Ta2S8", "space_group": "C2", "property": "band gap", "method": {"name": "HSE06, without phonons or spin–orbit coupling, but for the values that name the coupling", "program": "dft", "known_error": "In our tests on nine compounds of Cu with an early transition metal, HSE06 was usually too wide, by 0.3 eV on average, and in two such oxides of Ag it was within 0.25."}, "notes": ["The change that spin–orbit coupling makes to the gap is from HSE06 made self-consistent with it.", "Coordinates of k are in the reciprocal axes of the conventional cell."], "caution": "The crystal's structure or ground state is in some doubt; see the notes after the results.", "values": {"band_gap_eV": 2.68, "gap_type": "indirect", "valence_top_at": "zone-boundary point k = (0.5, 0.5, 0)", "conduction_bottom_at": "Γ", "least_direct_gap_eV": 2.81, "least_direct_gap_at": "zone-boundary point k = (0, 0, 0.5)", "band_gap_with_spin_orbit_eV": 2.66, "least_direct_gap_with_spin_orbit_eV": 2.78}, "structure": {"cell": {"a": 19.455, "b": 5.546, "c": 7.604, "beta": 96.46}, "sites": [["Cu", "2a", 0, 0, 0], ["Cu", "4c", 0.124, 0.4968, 0.1747], ["In", "2b", 0, 0.7986, 0.5], ["In", "4c", 0.1872, 0.1371, 0.7357], ["Ta", "4c", 0.1299, -0.0037, 0.1904], ["S", "4c", 0.0373, 0.2306, 0.2476], ["S", "4c", 0.0946, 0.7682, 0.9437], ["S", "4c", 0.1612, 0.7358, 0.4177], ["S", "4c", 0.2154, 0.2492, 0.1205]], "relaxed_in": "r²SCAN", "starting_structure": "a calculated one from the Open Quantum Materials Database"}, "ground_state": {"method": "r²SCAN", "program": "dft", "energy_above_hull_meV_per_atom": 116, "band_gap_eV": 2.04, "band_gap_with_spin_orbit_eV": 2.01, "magnetic_order": "none"}, "notes_on_the_results": {"notes": ["The remaining notes are on the crystal's structure and ground state.", "The crystal's relaxation moved far from the starting structure."]}, "run_times": {"this_property": ["HSE06 single point with band energies, 2 runs (16 atoms): 22 s (15 k-points, bands at 2 k-points) and 49 s (30 k-points, bands at 7 k-points) on 16 vCPUs (AMD EPYC).", "HSE06+SOC single point with band energies (16 atoms, 15 k-points, bands at 2 k-points): 1.9 min on 32 vCPUs (AMD EPYC).", "Together these used 79 vCPU-minutes."]}}